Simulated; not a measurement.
{"property": "formation energy and charge levels of a defect in a 2D semiconductor or insulator", "host": "monolayer h-BN (honeycomb)", "formula": "BN", "defect": "S on a site of N beside S on a site of N", "symbol": "S_N–S_N", "series": ["Atoms on a site of N, beside another of the same, in monolayer h-BN, with what is put in changing", "Monolayers with S on the site of an anion beside S on the site of an anion, with the host changing"], "method": "Plane-wave PAW DFT in our DFT code, on a free-standing monolayer that repeats only in its plane, with no symmetry and no vibrations. r²SCAN+rVV10 made 66 rough relaxations in a cell of 50 sites at one k-point, from different sites, remade bonds, random moves and net spins, and from the lowest neutral shapes among 120 relaxations in a learned potential. The search had no starts from the learned potential PET-MAD. In 3,051 other cases its starts gave a neutral form over 0.1 eV (4% of a typical gap) below the other first starts' in 1.0%, and such a form of another defect in 2.4%. That test covered only neutral states. r²SCAN+rVV10 relaxed the lowest few at each charge in the main cell of 162 sites at Γ, and HSE06, which has no dispersion here, relaxed the lowest few of those, and each charge's shape at the next. r²SCAN+rVV10 also tried HSE06's lowest. rev-vdW-DF2 relaxed only r²SCAN+rVV10's lowest, or failing that HSE06's. Each of these three functionals has its own lattice, which is held. Forces were brought under 0.025 eV/Å. The charges from −2 to +2 were tried. The screened hybrid is a single point on HSE06's structure. It is r²SCAN with a share of exact exchange that follows the sheet's calculated screening, from 18% at short range to 100% at long range. Spin–orbit coupling is only in the values that name it, which are single points with any moment along the normal. Each listed charge's lowest state in the main cell was tested by our DFT code's search for lower electronic states. A charged cell is corrected to a lone defect by our own form of the dielectric-slab correction (after Komsa and others, Phys. Rev. X 4, 031044), with r²SCAN+rVV10's static polarisabilities and the far atoms' potentials.", "lab_check_and_known_error": "This kind missed its lab check for levels, sites and ionisation energies, and passed it for the type of doping. The levels were measured by tunnelling in Mo and W dichalcogenides on substrates, while these sheets are free, and are themselves uncertain by 0.1 to 0.35 eV. With spin–orbit shifts added, HSE06's one-electron levels missed 21 measured depths by 0.30 eV on average (14% of the gap, against a mark of 10%), mostly by being shallower, and ordered 87% of clearly different pairs rightly. Its charge transition levels missed 12 by 0.29 eV (15%), the screened hybrid's by 0.27 (14%), and both ordered only 55% rightly. HSE06 had the measured type of doping in 24 of 26 cases, and the site, shape or spin in 10 of 14, some of them measured on thicker crystals, and two hosts' ionisation energies missed by 3% on average. Before doubtful measurements were set aside those were 25 of 29, 10 of 15 and, for three hosts, 6%. No formation energy was checked against a measurement. In r²SCAN+rVV10, and mostly in Mo and W dichalcogenides, a cell about twice as large moved formation energies and levels by 0.02 eV on average (under 1% of the mean energy or gap), though a shallow carrier's can move by 0.2. In that functional VASP repeated 49 formation energies to 0.02 eV on average (0.7% of their mean size), and 99 levels to under 0.01 eV (0.3% of the gap). In 59 cases from across this kind, a search with three times the starts found an HSE06 state that was over 0.1 eV lower (4% of a typical gap) at 10 of 195 charges, by up to 0.85 eV, though at none in a Mo or W dichalcogenide.", "definitions": "A defect counts as named while its guests stay near their sites and no other atom leaves its own by most of a bond. Other defects of the same atoms, such as swaps, weren't searched in full. Charge transition levels are thermodynamic, between the lowest shapes and spins found at each charge, and include the weakly screened energy of charging a sheet in vacuum. Of the band gaps, only the screened hybrid's and G₀W₀'s have that energy too, so a level just beyond another method's edge (a negative depth) can be inside a free sheet's gap. The screened hybrid's depths can be a few tenths of an eV too large, as its gap is mostly wider than G₀W₀'s and lacks spin–orbit coupling. A substrate or a dielectric would narrow the gap, and make donors and acceptors shallower. A carrier spreads over the cell if its mean weight on the outer half of the atoms is over 60% of that on all. A charge that is only such a carrier isn't counted, and a method that doesn't hold a charge has no value for its levels. A defect that is positive at mid-gap acts as a donor, and one that is negative as an acceptor, while a neutral one may still be a deep trap. There two charges are given where a level lies within 0.1 eV, and a neutral defect's spread carrier counts as given up. The screening length is 2π times the in-plane polarisability. One-electron levels are Kohn–Sham eigenvalues above that method's valence band, aligned by the far atoms with no charge correction. They're among the ten bands on either side of the last filled one, less those that spread over the cell. Without spin or spin–orbit coupling each holds two electrons. HSE06's solid reservoirs have r²SCAN+rVV10's cells, which are scaled to its own minimum unless they hold layers, chains or molecules. In a limit that is rich in one of the host's elements, the monolayer sets the other's, and no further compound is considered. A method in which the monolayer is unstable against its elements has no such limits. Heights count from the bent sheet, and nearest atoms are in Å from the defect's middle, with z along the normal. Moments are Hirshfeld's. A small v is a vacancy.", "notes": ["The bottom of this sheet's conduction band is a weakly bound state near the vacuum level, so depths from it are less sure.", "S_N–S_N(+2) bends or strains the whole cell, so its energy depends on the cell's size.", "S_N–S_N(+1) bends or strains the whole cell, so its energy depends on the cell's size.", "S_N–S_N(-1) bends or strains the whole cell, so its energy depends on the cell's size.", "At the charge -2, HSE06 didn't hold a further electron at the defect.", "In HSE06 the charge -1 is stable over less than 0.15 eV, which is within the method's error."], "host_values": {"lattice_constants_Å": {"HSE06": [2.495], "r²SCAN+rVV10": [2.499], "rev-vdW-DF2": [2.509]}, "bonds_in_HSE06_Å": {"B–N": [1.44]}, "band_gap_eV": {"HSE06": 5.67, "screened hybrid": 7.72, "r²SCAN+rVV10": 5.21, "rev-vdW-DF2": 4.36, "r²SCAN+rVV10 with spin–orbit coupling": 5.21, "G₀W₀ from r²SCAN, on HSE06's structure": 7.34}, "valence_band_from_the_vacuum_eV": {"HSE06": -6.57, "screened hybrid": -7.85, "r²SCAN+rVV10": -6.04, "rev-vdW-DF2": -5.97, "r²SCAN+rVV10 with spin–orbit coupling": -6.04}, "static_screening_length_in_r²SCAN+rVV10_Å": 8.6, "formation_energy_eV_per_formula_unit": {"HSE06": -2.67, "r²SCAN+rVV10": -2.69, "rev-vdW-DF2": -2.55}}, "formation_energy_when_neutral_eV": {"caution": "Some of these results are doubtful; see the notes after them.", "from α-S and N₂ gas": {"HSE06": 7.47, "r²SCAN+rVV10": 7.7, "rev-vdW-DF2": 7.43}, "on the two limits": "They are lower bounds, since a guest's own compounds with the host's elements may form first, which can raise them by several eV.", "B-rich, with S from α-S": {"HSE06": 2.13, "r²SCAN+rVV10": 2.33, "rev-vdW-DF2": 2.33}, "N-rich, with S from α-S": {"HSE06": 7.47, "r²SCAN+rVV10": 7.7, "rev-vdW-DF2": 7.43}, "notes_on_the_results": {"caution": ["The defect bends or strains the whole cell, so its energies depend on the cell's size, and a substrate would change them."]}}, "energy_to_part_it_into_its_two_neutral_defects_eV": {"HSE06": 2.39, "r²SCAN+rVV10": 2.26, "rev-vdW-DF2": 2.13}, "charge_with_the_Fermi_level_at_mid_gap": {"HSE06": "0", "screened hybrid": "0", "r²SCAN+rVV10": "0", "rev-vdW-DF2": "0"}, "charges_stable_within_the_gap": {"HSE06": [2, 1, 0, -1], "screened hybrid": [2, 1, 0, -1]}, "charge_transition_levels": [{"transition": "(+2/+1)", "from_the_vacuum_eV": {"HSE06": -5.91, "screened hybrid": -6.13, "r²SCAN+rVV10": -5.95, "rev-vdW-DF2": -6.01, "r²SCAN+rVV10 with spin–orbit coupling": -5.95}, "above_the_valence_band_eV": {"HSE06": 0.66, "screened hybrid": 1.72, "r²SCAN+rVV10": 0.09, "rev-vdW-DF2": -0.04, "r²SCAN+rVV10 with spin–orbit coupling": 0.09}, "below_the_conduction_band_eV": {"HSE06": 5.01, "screened hybrid": 6.0, "r²SCAN+rVV10": 5.12, "rev-vdW-DF2": 4.4, "r²SCAN+rVV10 with spin–orbit coupling": 5.12}}, {"transition": "(+1/0)", "from_the_vacuum_eV": {"HSE06": -5.17, "screened hybrid": -5.12, "r²SCAN+rVV10": -5.08, "rev-vdW-DF2": -5.37, "r²SCAN+rVV10 with spin–orbit coupling": -5.08}, "above_the_valence_band_eV": {"HSE06": 1.4, "screened hybrid": 2.73, "r²SCAN+rVV10": 0.96, "rev-vdW-DF2": 0.61, "r²SCAN+rVV10 with spin–orbit coupling": 0.96}, "below_the_conduction_band_eV": {"HSE06": 4.27, "screened hybrid": 4.99, "r²SCAN+rVV10": 4.24, "rev-vdW-DF2": 3.76, "r²SCAN+rVV10 with spin–orbit coupling": 4.25}}, {"transition": "(0/-1)", "from_the_vacuum_eV": {"HSE06": -0.98, "screened hybrid": -1.01, "r²SCAN+rVV10": -1.09, "rev-vdW-DF2": -1.38, "r²SCAN+rVV10 with spin–orbit coupling": -1.09}, "above_the_valence_band_eV": {"HSE06": 5.58, "screened hybrid": 6.84, "r²SCAN+rVV10": 4.95, "rev-vdW-DF2": 4.59, "r²SCAN+rVV10 with spin–orbit coupling": 4.95}, "below_the_conduction_band_eV": {"HSE06": 0.08, "screened hybrid": 0.88, "r²SCAN+rVV10": 0.25, "rev-vdW-DF2": -0.23, "r²SCAN+rVV10 with spin–orbit coupling": 0.25}}], "agreement_of_the_methods": "HSE06, r²SCAN+rVV10 and rev-vdW-DF2 agree on the sign of the formation energy from the elements, and span 0.27 eV, or 4% of the largest. HSE06, screened hybrid, r²SCAN+rVV10 and rev-vdW-DF2 agree on its charge at mid-gap. From the vacuum, the 4 functionals' (+2/+1) levels span 0.22 eV, or 4% of HSE06's gap. From the vacuum, the 4 functionals' (+1/0) levels span 0.29 eV, or 5% of HSE06's gap. From the vacuum, the 4 functionals' (0/-1) levels span 0.40 eV, or 7% of HSE06's gap.", "states": [{"charge": 2, "method": "HSE06", "net_spin_μB": 0, "structure": "One S lies 1.13 Å along the normal and 0.23 Å sideways from a site of N, with 3 B at 1.83, 1.87 and 1.91 Å. One S lies 1.13 Å along the normal and 0.23 Å sideways from a site of N, with 3 B at 1.83, 1.87 and 1.91 Å. The two sites are 2.49 Å apart. The sheet bends by 1.3 Å across the cell. The S and the other S are 2.96 Å apart.", "Bader_charges_e": ["S -1.24", "S -1.24"], "one_electron_levels_in_the_gap_eV": {"HSE06": ["2.96: empty, 65% on B, 19% on S, 15% on N", "3.55: empty, 72% on B, 18% on N, 10% on S", "3.97: empty, 63% on B, 20% on N, 17% on S", "4.38: empty, 53% on B, 29% on S, 17% on N", "4.46: empty, 68% on B, 20% on N, 13% on S", "4.99: empty, 54% on B, 23% on N, 22% on S", "5.25 (×2): empty, 57% on B, 29% on N, 14% on S", "5.36: empty, 62% on B, 21% on N, 17% on S", "5.55: empty, 61% on B, 24% on N, 14% on S"], "r²SCAN+rVV10 with spin–orbit coupling": ["2.21 (×2): empty", "2.81 (×2): empty", "3.22 (×2): empty", "3.62 (×2): empty", "3.69 (×2): empty", "4.24 (×2): empty", "4.51 (×2): empty", "4.57 (×2): empty", "4.69 (×2): empty", "4.77 (×2): empty"]}, "charge_correction_eV": 3.59, "nearest_atoms": ["S 0.74 -1.28 2.11", "S -0.74 1.28 2.11", "B -0.84 -0.48 1.64", "B -2.09 1.96 1.00", "B 0.65 -2.79 0.99", "B 2.08 -0.29 1.19", "B 0.79 1.95 1.19", "N 1.90 -3.30 0.63", "N -1.91 3.30 0.63", "N 3.16 -1.08 0.78", "N 0.64 3.28 0.78", "N -0.63 -3.30 0.75", "N -3.18 1.10 0.76", "N -1.93 -1.11 1.08", "N 1.95 1.13 1.05", "B 3.15 -2.55 0.62", "B -0.63 4.01 0.62"], "next_states_found": [{"higher_by_eV": {"HSE06": 0.37}, "net_spin_μB": 0, "structure": "One S lies 0.98 Å along the normal and 0.21 Å sideways from a site of N, with 3 B at 1.82, 1.86 and 1.89 Å. One S lies 1.02 Å along the normal and 0.16 Å sideways from a site of N, with 3 B at 1.83, 1.87 and 1.90 Å. The two sites are 2.50 Å apart. The sheet bends by 0.7 Å across the cell. The S and the other S are 3.18 Å apart."}]}, {"charge": 1, "method": "HSE06", "net_spin_μB": 1, "structure": "One S lies 1.14 Å along the normal and 0.25 Å sideways from a site of N, with 3 B at 1.85 and 1.90 (×2) Å. One S lies 1.02 Å along the normal and 0.14 Å sideways from a site of N, with 3 B at 1.85 (×2) and 1.87 Å. The two sites are 2.50 Å apart. The sheet bends by 0.6 Å across the cell. The S and the other S are 3.24 Å apart.", "largest_moments_μB": ["B 0.45", "S 0.15", "S 0.09", "B 0.07"], "Bader_charges_e": ["S -1.27", "S -1.29"], "one_electron_levels_in_the_gap_eV": {"HSE06": ["1.73: up, filled, 66% on B, 21% on S, 14% on N", "4.29: up, empty, 71% on B, 17% on N, 12% on S", "4.83: up, empty, 66% on B, 20% on N, 14% on S", "5.22: up, empty, 62% on B, 19% on N, 19% on S", "5.27: up, empty, 65% on B, 18% on N, 17% on S", "5.64: up, empty, 55% on B, 35% on N, 10% on S", "3.97: down, empty, 68% on B, 18% on S, 13% on N", "4.38: down, empty, 70% on B, 16% on N, 13% on S", "4.92: down, empty, 67% on B, 20% on N, 13% on S", "5.28: down, empty, 61% on B, 20% on S, 19% on N", "5.48: down, empty, 59% on B, 23% on N, 18% on S"], "r²SCAN+rVV10 with spin–orbit coupling": ["1.49: filled", "3.32: empty", "3.52: empty", "3.63: empty", "4.08: empty", "4.16: empty", "4.43: empty", "4.49 (×2): empty", "4.76: empty", "4.92: empty", "4.97: empty", "5.01: empty", "5.06: empty", "5.13: empty", "5.20: empty"]}, "charge_correction_eV": 0.88, "nearest_atoms": ["S 0.48 -0.91 1.02", "S -0.51 0.96 -1.44", "B -0.58 -0.67 -0.55", "B 0.58 -2.64 0.25", "B 2.01 -0.27 0.20", "B 0.82 1.86 -0.52", "B -1.99 1.83 -0.69", "N 1.87 -3.25 0.14", "N 3.16 -1.07 0.12", "N -1.86 3.23 -0.47", "N -0.66 -3.30 0.08", "N -3.13 1.04 -0.48", "N 0.68 3.25 -0.39", "N 1.96 1.11 -0.15", "N -1.91 -1.20 -0.41", "B 3.13 -2.53 0.14", "B -0.60 3.95 -0.40", "B -3.13 -0.43 -0.40", "B -1.92 -2.61 -0.12"], "next_states_found": [{"higher_by_eV": {"HSE06": 0.04}, "net_spin_μB": 1, "structure": "One S lies 1.18 Å along the normal and 0.21 Å sideways from a site of N, with 3 B at 1.86 and 1.88 (×2) Å. One S lies 1.18 Å along the normal and 0.21 Å sideways from a site of N, with 3 B at 1.86 and 1.88 (×2) Å. The two sites are 2.49 Å apart. The sheet bends by 1.1 Å across the cell. The S and the other S are 2.90 Å apart."}]}, {"charge": 0, "method": "HSE06", "net_spin_μB": 0, "structure": "One S lies 1.66 Å along the normal and 0.47 Å sideways from a site of N, with 2 B at 1.85 and 1.93 Å. From it, that site's other neighbours are 1 B at 2.71 Å. One S lies 0.96 Å along the normal and 0.31 Å sideways from a site of N, with 3 B at 1.82, 1.88 and 2.01 Å. The two sites are 2.50 Å apart. Of the host's atoms, these have drawn together: B–B from 2.50 to 1.79 Å. The sheet bends by 0.5 Å across the cell. The S and the other S are 3.25 Å apart.", "Bader_charges_e": ["S -1.16", "S -1.24"], "one_electron_levels_in_the_gap_eV": {"HSE06": ["0.30: filled, 48% on N, 33% on S, 19% on B", "1.25: filled, 54% on S, 35% on B, 11% on N", "5.22: empty, 70% on B, 17% on N, 12% on S", "5.35: empty, 72% on B, 17% on N, 11% on S"], "r²SCAN+rVV10 with spin–orbit coupling": ["0.28 (×2): filled", "1.18 (×2): filled", "4.43 (×2): empty", "4.57 (×2): empty", "5.14 (×2): empty"]}, "nearest_atoms": ["S 0.44 -0.70 1.73", "S -0.42 0.80 -1.02", "B -0.36 -0.95 -0.01", "B 0.46 -2.51 -0.29", "B -1.92 1.73 -0.39", "B 0.82 1.81 -0.15", "B 1.93 -0.28 0.72", "N 1.78 -3.19 -0.16", "N -1.84 3.16 -0.28", "N -3.10 0.98 -0.15", "N -1.85 -1.25 -0.05", "N 3.09 -1.09 0.42", "N 0.68 3.22 -0.12", "N 1.95 1.10 0.29", "N -0.69 -3.36 -0.31", "B 3.04 -2.52 0.13", "B -3.06 -0.49 -0.07", "B -0.59 3.90 -0.21", "B -1.94 -2.66 -0.18"]}, {"charge": -1, "method": "HSE06", "net_spin_μB": 1, "structure": "One S lies 1.61 Å along the normal and 0.33 Å sideways from a site of N, with 2 B at 1.84 and 1.97 Å. From it, that site's other neighbours are 1 B at 2.55 Å. One S lies 1.15 Å along the normal and 0.35 Å sideways from a site of N, with 3 B at 1.89, 1.91 and 1.97 Å. The two sites are 2.50 Å apart. Of the host's atoms, these have drawn together: B–B from 2.50 to 1.77 Å. The sheet bends by 0.6 Å across the cell. The S and the other S are 3.32 Å apart.", "largest_moments_μB": ["B 0.29", "B 0.19", "S 0.16"], "Bader_charges_e": ["S -1.15", "S -1.30"], "one_electron_levels_in_the_gap_eV": {"HSE06": ["0.07: up, filled, 76% on N, 18% on B, 6% on S", "0.19 (×2): up, filled, 72% on N, 18% on B, 10% on S", "0.98: up, filled, 43% on S, 35% on N, 22% on B", "2.06: up, filled, 49% on S, 39% on B, 13% on N", "4.29: up, filled, 65% on B, 19% on S, 17% on N", "0.10: down, filled, 80% on N, 16% on B", "0.22 (×2): down, filled, 70% on N, 18% on B, 11% on S", "1.00: down, filled, 44% on S, 34% on N, 22% on B", "2.09: down, filled, 50% on S, 38% on B, 12% on N"], "r²SCAN+rVV10 with spin–orbit coupling": ["0.09 (×2): filled", "0.22 (×3): filled", "0.28: filled", "0.96 (×2): filled", "1.99 (×2): filled", "3.91: filled"]}, "charge_correction_eV": 0.95, "nearest_atoms": ["S 0.38 -0.85 1.65", "S -0.35 0.86 -1.10", "B -0.38 -0.88 -0.17", "B -1.80 1.76 -0.23", "B 0.45 -2.44 -0.33", "B 0.64 1.82 0.19", "B 1.91 -0.26 0.83", "N 1.78 -3.15 -0.20", "N -3.05 1.03 -0.07", "N -1.83 3.22 -0.22", "N -1.86 -1.21 -0.16", "N 3.07 -1.06 0.46", "N 0.64 3.27 0.06", "N 1.90 1.14 0.53", "N -0.70 -3.33 -0.33", "B 3.02 -2.47 0.12", "B -3.05 -0.43 -0.09", "B -0.60 3.96 -0.12", "B -1.94 -2.62 -0.23"]}], "lowest_neutral_shapes_of_the_search": [{"method": "r²SCAN+rVV10, roughly, in the small cell", "above_the_lowest_eV": 0.0, "net_spin_μB": 0, "structure": "One S lies 1.65 Å along the normal and 0.45 Å sideways from a site of N, with 2 B at 1.85 and 1.93 Å. From it, that site's other neighbours are 1 B at 2.68 Å. One S lies 0.98 Å along the normal and 0.29 Å sideways from a site of N, with 3 B at 1.82, 1.89 and 2.02 Å. The two sites are 2.49 Å apart. Of the host's atoms, these have drawn together: B–B from 2.50 to 1.79 Å. The sheet bends by 0.4 Å across the cell. The S and the other S are 3.27 Å apart."}, {"method": "r²SCAN+rVV10, roughly, in the small cell", "above_the_lowest_eV": 0.93, "net_spin_μB": 0, "structure": "One S lies 1.88 Å along the normal and 0.64 Å sideways from a site of N, with 2 B at 1.84 and 1.94 Å. From it, that site's other neighbours are 1 B at 2.82 Å. One S lies 1.07 Å along the normal and 0.08 Å sideways from a site of N, with 3 B at 1.83, 1.85 and 1.94 Å. Around a taken site of N, B–B has closed from 2.50 to 2.02 Å. The two sites are 2.50 Å apart. The sheet bends by 0.5 Å across the cell. The S and the other S are 3.07 Å apart."}, {"method": "r²SCAN+rVV10, roughly, in the small cell", "above_the_lowest_eV": 1.16, "net_spin_μB": 0, "structure": "One S lies 1.87 Å along the normal and 0.25 Å sideways from a site of N, with 2 B at 1.88 and 2.09 Å. From it, that site's other neighbours are 1 B at 2.55 Å. One S lies 0.73 Å along the normal and 0.13 Å sideways from a site of N, with 3 B at 1.78, 1.81 and 1.97 Å. The two sites are 2.50 Å apart. Of the host's atoms, these have drawn together: B–B from 2.50 to 1.82 Å. The sheet bends by 0.6 Å across the cell. The S and the other S are 2.83 Å apart."}, {"method": "r²SCAN+rVV10, roughly, in the small cell", "above_the_lowest_eV": 2.29, "net_spin_μB": 0, "structure": "One B lies 1.36 Å along the normal and 0.51 Å sideways from a site of B, with 1 N at 1.51 Å and 2 S at 1.88 Å. One S lies 1.25 Å along the normal and 0.15 Å sideways from a site of N, with 3 B at 1.82 and 1.89 (×2) Å. One S lies 1.25 Å along the normal and 0.14 Å sideways from a site of N, with 3 B at 1.82 and 1.88 (×2) Å. The sheet bends by 0.5 Å across the cell. The S and the other S are 2.78 Å apart."}], "run_times": ["r²SCAN+rVV10 single point in our DFT code (50 atoms): 9 s on 4 vCPUs (AMD EPYC).", "r²SCAN+rVV10 rough relaxations of the search, up to eight in turn, in our DFT code, 15 runs (50 atoms): 38 to 1,110 s each on 4 vCPUs (AMD EPYC 9755).", "relaxations with a learned potential, and not DFT (50 atoms): 4 s on one shared H100.", "r²SCAN+rVV10 single point in our DFT code, 6 runs (162 atoms): 28 to 140 s each on 16 vCPUs (AMD EPYC, AMD EPYC 9755, Intel Xeon 6975P-C).", "r²SCAN+rVV10 relaxation in our DFT code, 9 runs (162 atoms): 162 to 512 s each on 16 vCPUs (AMD EPYC 9755, Intel Xeon 6975P-C).", "HSE06 single point in our DFT code (162 atoms): 16 s on one H200.", "HSE06 relaxation in our DFT code, 12 runs (162 atoms): 15 to 79 s each on one H100.", "HSE06 search for a lower electronic state in our DFT code, 5 runs (162 atoms): 26 to 60 s each on one H100.", "r²SCAN+rVV10 search for a lower electronic state in our DFT code, 5 runs (162 atoms): 219 to 262 s each on 16 vCPUs (AMD EPYC 9755, Intel Xeon 6975P-C).", "screened hybrid single point in our DFT code (162 atoms): 33 s on one H200.", "screened hybrid single point with a search for a lower electronic state in our DFT code, 4 runs (162 atoms): 37 to 91 s each on one H100.", "rev-vdW-DF2 single point in our DFT code (162 atoms): 27 s on 16 vCPUs (AMD EPYC).", "rev-vdW-DF2 relaxation with a search for a lower electronic state in our DFT code, 4 runs (162 atoms): 183 to 799 s each on 16 vCPUs (AMD EPYC 9755).", "r²SCAN+rVV10 spin–orbit single point in our DFT code (162 atoms): 14 s on one H200.", "r²SCAN+rVV10 spin–orbit single point with a search for a lower electronic state in our DFT code, 4 runs (162 atoms): 11 to 39 s each on one H100."]}